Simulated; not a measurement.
{"formula": "HfTi2NiPd3As4", "space_group": "Pm", "property": "orbital make-up of the electronic states", "method": {"name": "r²SCAN, with Löwdin's projections of the states", "program": "our DFT code", "known_error": "In our tests on 61 crystals, our DFT code and VASP agreed within 0.05 eV on a centre and 1 point on a share nine times in ten, but another choice of orbitals often changes a share by 10 to 60% of itself, and typically moves a centre by 0.1 eV, or by 0.3 for an early metal's d and 0.7 for a metal's p."}, "notes": ["Our DFT code projects the states on free atoms' orbitals, made orthogonal by Löwdin's method, and our own script averages over energy, so counts and shares are approximate.", "A shell's centre is the mean energy of the middle 80% of its filled states, over all its element's atoms, and its marks are the means around their 10% and 90% points. Its count includes its share of the bonds, so a formally empty shell has one too.", "Energies are from the Fermi level, and states are counted down to −12 eV, or −17 for Hf 5d, Ti 3d, As 4s and As 4p. A shell may have gaps between its marks, so its centre is a mean and needn't be a level. Weight in a distant band can pull a mark far out, and the centre too.", "Densities of states are of both spins, and are converged to about 5%, except beside narrow peaks and in dips. Those at the Fermi level are averaged over about 0.1 eV, so beside a steep edge they take in its tail.", "The rest of the states lies in shells that aren't named, such as most elements' outer s, or in no orbital, as between the atoms. Most metals' empty p shells aren't projected on, so their neighbours' counts and shares take in part of that weight.", "These states are calculated without spin–orbit coupling, which would split Hf 5d."], "values": {"filled_shells": {"Hf 5d": {"electrons_per_atom": 3.1, "centre_eV": -3.25, "lower_mark_eV": null, "upper_mark_eV": -0.8}, "Ti 3d": {"electrons_per_atom": 2.9, "centre_eV": -2.34, "lower_mark_eV": -6.1, "upper_mark_eV": -0.6}, "Ni 3d": {"electrons_per_atom": 8.9, "centre_eV": -2.23, "lower_mark_eV": -4.1, "upper_mark_eV": -1.0}, "Pd 4d": {"electrons_per_atom": 9.2, "centre_eV": -3.94, "lower_mark_eV": -5.8, "upper_mark_eV": -1.8}, "As 4s": {"electrons_per_atom": 1.6, "centre_eV": -12.19, "lower_mark_eV": -13.1, "upper_mark_eV": -7.5}, "As 4p": {"electrons_per_atom": 3.8, "centre_eV": -4.3, "lower_mark_eV": -6.5, "upper_mark_eV": -1.3}}, "states_at_the_fermi_level_per_eV_per_atom": 0.21, "mean_states_per_eV_per_atom_in_ranges_from_the_fermi_level": {"−1.5 to 0 eV": 0.54, "−0.3 to 0 eV": 0.16, "0 to 0.3 eV": 0.5, "0 to 1.5 eV": 0.75}, "shares_at_the_fermi_level_percent": {"Ti 3d": 50, "Hf 5d": 13, "As 4p": 12, "Pd 4d": 11, "Ni 3d": 10, "As 4s": 1, "the rest": 5}, "states_at_the_fermi_level_per_eV_per_atom_of_its_element": {"Hf 5d": 0.29, "Ti 3d": 0.57, "Ni 3d": 0.22, "Pd 4d": 0.082, "As 4s": 0.005, "As 4p": 0.066}}, "structure": {"cell": {"a": 6.501, "b": 3.807, "c": 7.391, "beta": 90.13}, "sites": [["Hf", "1a", 0, 0, 0], ["Ti", "1a", 0.4899, 0, 0.1383], ["Ti", "1b", 0.5658, 0.5, 0.5157], ["Ni", "1a", 0.4077, 0, 0.7663], ["Pd", "1a", 0.9045, 0, 0.3833], ["Pd", "1b", 0.195, 0.5, 0.2552], ["Pd", "1b", 0.6599, 0.5, 0.8865], ["As", "1a", 0.3006, 0, 0.4614], ["As", "1a", 0.7918, 0, 0.6956], ["As", "1b", 0.2712, 0.5, 0.9138], ["As", "1b", 0.7658, 0.5, 0.2055]], "relaxed_in": "r²SCAN", "starting_structure": "a calculated one from the Open Quantum Materials Database"}, "ground_state": {"method": "r²SCAN", "program": "our DFT code", "energy_above_hull_meV_per_atom": 41, "magnetic_order": "none"}, "notes_on_the_results": {"notes": ["Part of Hf 5d lies far down, among the s bands, which pull its lower mark down to −8.6 eV, so that isn't given as a value.", "Within 1.5 eV of the Fermi level the density of states, per eV and atom and averaged over about 0.1 eV, is highest (1.03) at −0.80 eV. It stays above half of that from −1.13 to −0.58 eV. Within 1.5 eV of the Fermi level it is lowest (0.16) at −0.30 eV."]}, "run_times": {"this_property": ["Our DFT code, r²SCAN single point with density of states (11 atoms, 270 k-points, 1,530-point k-mesh for the density of states): 2.1 min on 16 vCPUs (Intel Xeon)."]}}